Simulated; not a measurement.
{"formula": "SnTaF7", "space_group": "P2_1/m", "property": "Seebeck coefficient against doping and temperature", "of": {"carriers": "holes"}, "method": {"name": "Boltzmann equation at a constant relaxation time, on HSE06's bands with spin–orbit coupling, as our own script fitted them to its levels and r²SCAN's", "program": "The DFT code and BoltzTraP2 26.3.1", "known_error": "In our only tests with gaps over 1 eV in r²SCAN, on three oxides and TiCoSb, whose gaps reach 2.2 eV, it fell short of all 14 measured coefficients, typically by a third."}, "notes": ["BoltzTraP2 interpolated the bands from 282 k-points that symmetry leaves distinct, and misses further points near the edges by about 1 meV.", "Each mass is that of one parabolic band with as many holes and the same conductivity or Seebeck coefficient.", "The values without an axis are for grains of all orientations side by side. In so low a symmetry the axes are the conductivity's principal ones, which are found anew at each doping and temperature.", "While one sign of carrier conducts, the coefficient depends on how the relaxation time changes with energy, and not on its length. The second set of values has scattering in proportion to the density of states, which in doped crystals missed measurements by more, nearly always falling short, and sometimes had the wrong sign.", "Doping only moves the Fermi level in the static crystal's bands, which is crude at 10²¹ per cm³. Phonon drag and polarons are left out, and whether the crystal can be so doped or so heated isn't calculated.", "The remaining notes are on the crystal's structure and ground state.", "The gap of a halide in r²SCAN is typically 25 to 35% too narrow, by our tests.", "With spin–orbit coupling a gap in r²SCAN is usually too narrow, so it needn't be nearer the real one than the gap without."], "caution": "Some of these results are doubtful; see the notes after them.", "values": {"net_doping_per_cm3": [1e+18, 1e+19, 1e+20, 1e+21], "seebeck_coefficient_microvolt_per_K": {"300 K": [760, 562, 364, 165], "600 K": [804, 606, 407, 206], "900 K": [825, 626, 428, 226]}, "seebeck_coefficient_with_scattering_by_density_of_states_microvolt_per_K": {"300 K": [761, 563, 365, 171], "600 K": [809, 611, 412, 212], "900 K": [840, 641, 443, 244]}, "seebeck_coefficient_by_axis_microvolt_per_K": {"best conducting": {"300 K": [747, 549, 351, 185], "600 K": [825, 626, 428, 226], "900 K": [842, 644, 445, 243]}, "second": {"300 K": [783, 585, 386, 155], "600 K": [795, 596, 398, 197], "900 K": [816, 618, 419, 219]}, "third": {"300 K": [751, 553, 354, 150], "600 K": [784, 586, 387, 184], "900 K": [803, 605, 406, 204]}}, "conductivity_over_relaxation_time_1e18_per_ohm_m_s": {"300 K": [0.006, 0.06, 0.6, 5.9], "600 K": [0.0055, 0.055, 0.55, 5.4], "900 K": [0.005, 0.05, 0.5, 4.8]}, "conductivity_over_relaxation_time_by_axis_1e18_per_ohm_m_s": {"best conducting": {"300 K": [0.0069, 0.069, 0.68, 6.5], "600 K": [0.0067, 0.067, 0.67, 6.8], "900 K": [0.0065, 0.065, 0.65, 6.5]}, "second": {"300 K": [0.0061, 0.061, 0.61, 6.4], "600 K": [0.0058, 0.058, 0.58, 5.6], "900 K": [0.005, 0.05, 0.5, 4.8]}, "third": {"300 K": [0.005, 0.05, 0.5, 4.8], "600 K": [0.0041, 0.041, 0.41, 3.8], "900 K": [0.0033, 0.033, 0.33, 3.1]}}, "fermi_level_below_the_valence_band_top_eV": {"300 K": [-0.18, -0.12, -0.05, 0.02], "600 K": [-0.39, -0.27, -0.15, -0.02], "900 K": [-0.61, -0.44, -0.26, -0.06]}, "conductivity_mass_in_electron_masses": {"300 K": [4.7, 4.7, 4.7, 4.8], "600 K": [5.1, 5.1, 5.1, 5.2], "900 K": [5.7, 5.7, 5.7, 5.9]}, "seebeck_mass_in_electron_masses": {"300 K": [7.9, 7.9, 7.8, 7.0], "600 K": [5.5, 5.5, 5.5, 5.1], "900 K": [4.3, 4.3, 4.3, 4.0]}, "highest_power_factor_over_relaxation_time_1e10_W_per_m_K2_s": {"300 K": 16, "600 K": 23, "900 K": 25}, "doping_at_that_power_factor_per_cm3": {"300 K": 9e+20, "600 K": 1e+21, "900 K": 1e+21}, "seebeck_coefficient_at_that_power_factor_microvolt_per_K": {"300 K": 175, "600 K": 206, "900 K": 226}, "gap_of_these_bands_eV": 5.45}, "structure": {"cell": {"a": 5.009, "b": 7.32, "c": 6.743, "beta": 92.66}, "sites": [["Sn", "2e", -0.0715, 0.25, 0.323], ["Ta", "2e", 0.4555, 0.25, 0.7972], ["F", "2e", 0.1607, 0.25, 0.9637], ["F", "2e", 0.5815, 0.25, 0.5115], ["F", "2e", 0.6205, 0.25, 0.0806], ["F", "4f", 0.2096, 0.0693, 0.6578], ["F", "4f", 0.3179, 0.545, 0.1981]], "relaxed_in": "r²SCAN", "starting_structure": "a calculated one from the Open Quantum Materials Database"}, "ground_state": {"method": "r²SCAN", "program": "dft", "energy_above_hull_meV_per_atom": 0, "magnetic_order": "none"}, "notes_on_the_results": {"notes": ["The bands are r²SCAN's, corrected by a fit to HSE06's own levels at 39 k-points. Near the edges the fit misses a point that is left out of it by about 2 meV, on average.", "The bands have a gap of 5.45 eV, against a gap of 4.50 eV in r²SCAN with spin–orbit coupling.", "Within 0.3 eV of their top, the valence bands have maxima at a point near k = (0.17, 0, −0.33) (one valley). Here k is in the reciprocal axes of the conventional cell. Valleys with a barrier of under 15 meV between them count as one.", "The highest power factor is sought among the dopings of 10¹⁷ to 10²¹ per cm³ that give the coefficient the carriers' own sign, and leave the Fermi level within 0.5 eV of the gap. At 600 and 900 K it is still rising at one of those limits.", "The remaining notes are on the crystal's structure and ground state.", "The crystal's relaxation moved far from the starting structure."]}, "run_times": {"this_property": ["r²SCAN+SOC single point with band energies, 7 runs (18 atoms, 40 k-points): from 11 s (bands at 33 k-points) to 38 s (bands at 83 k-points) on 16 vCPUs, summing to 2.5 min.", "Gaussian-process model of a hybrid's correction to the bands, 3 runs: 1 s each on 4 vCPUs (AMD EPYC), summing to 3 s.", "HSE06+SOC single point with band energies, 2 runs (18 atoms, 16 k-points, light settings): 49 s (bands at 12 k-points) and 69 s (bands at 18 k-points) on 16 vCPUs (AMD EPYC).", "BoltzTraP2, band interpolation and Boltzmann transport (18 atoms, 8 bands, 282 irreducible k-points): 4 s on 4 vCPUs (AMD EPYC).", "BoltzTraP2, band interpolation and search for valleys (18 atoms, 8 bands, 282 irreducible k-points): 3 s on 4 vCPUs (AMD EPYC).", "Together these used 72 vCPU-minutes."]}}